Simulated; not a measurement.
{"formula": "ZnBe3Se4", "space_group": "P-43m", "property": "relaxed structure and formation energy", "method": {"name": "r²SCAN", "program": "dft", "known_error": "On compounds other than oxides and halides in our tests, it missed measured formation enthalpies by 0.06 eV per atom and volumes by 1.6% on average. Its competing phases and elements may have used one too. Put on one zero, their energies agreed within 0.13 meV per atom in nine of ten, but about one magnetic run in fifty ended in another state."}, "notes": ["A learned potential took the relaxation's first steps, and DFT finished it. No distortion of lower symmetry was looked for, except any that an order of spins or orbitals brings, so the crystal may be unstable against one.", "The hull is built from a list of measured and predicted phases of these elements, in the same method. Most of those were relaxed by a learned potential and then loosely by DFT, which in a few left the potential's cell as it was.", "The formation energy is relative to hcp Zn, hcp Be and trigonal Se.", "Our list of phases has no other structure of this formula, so none was compared.", "The gap in r²SCAN is typically 20 to 30% too narrow, by our tests."], "values": {"formation_energy_eV_per_atom": -0.892, "energy_above_hull_meV_per_atom": 25, "cohesive_energy_eV_per_atom": 3.76, "band_gap_eV": 3.17, "gap_is_direct": true, "least_direct_gap_eV": 3.17, "density_g_per_cm3": 4.57, "volume_Å3_per_atom": 18.54, "magnetic_order": "none", "dimensions_of_bonding": 3, "is_polar": false, "nearest_neighbours_Å": {"Be–Se": 2.26, "Zn–Se": 2.4}, "neighbours": {"Zn": "4 Se at 2.40 Å [ZnSe₄ tetrahedron]", "Be": "4 Se at 2.26 Å [BeSe₄ tetrahedron, angles 104 to 112°]", "Se": "3 Be at 2.26 Å and 1 Zn at 2.40 Å"}, "shortest_distances_of_other_pairs_Å": {"Zn–Be": 3.74, "Be–Be": 3.74}, "lowest_mixture_of_other_formulas": [{"formula": "BeSe", "space_group": "F-43m", "share_of_atoms": 0.75, "formation_energy_eV_per_atom": -0.939, "structure_is_from": "the Materials Project"}, {"formula": "ZnSe", "space_group": "F-43m", "share_of_atoms": 0.25, "formation_energy_eV_per_atom": -0.851, "structure_is_from": "the Materials Project"}], "energy_above_that_mixture_meV_per_atom": 25}, "structure": {"cell": {"a": 5.293}, "sites": [["Zn", "1a", 0, 0, 0], ["Be", "3c", 0, 0.5, 0.5], ["Se", "4e", 0.2618, 0.2618, 0.2618]], "relaxed_in": "r²SCAN", "before_relaxation": {"source": "a calculated one, made by putting other elements into a structure from the Materials Project or the Crystallography Open Database and relaxing it with the learned potential PET-OMat", "space_group": "P-43m", "cell": {"a": 5.324}, "sites": [["Zn", "1a", 0, 0, 0], ["Be", "3c", 0, 0.5, 0.5], ["Se", "4e", 0.2627, 0.2627, 0.2627]]}}, "notes_on_the_results": {"notes": ["Through its 4 Se, Zn shares corners with 12 Be. Through its 4 Se, Be shares corners with 4 Zn and 8 Be (Be–Se–Be 112°).", "No moments survive from a start with parallel spins.", "The band gap is direct, at Γ."]}, "run_times": {"relaxation_and_ground_state": ["r²SCAN single point, 2 runs (8 atoms): 7 s (256 k-points) and 8 s (54 k-points, spin-polarised) on 4 vCPUs (AMD EPYC).", "r²SCAN relaxation (8 atoms, 54 k-points, 4 steps): 7 s on 4 vCPUs (AMD EPYC).", "r²SCAN single point with band energies, 2 runs (8 atoms, 54 k-points): 6 s (bands at 2 k-points) and 9 s (bands at 36 k-points) on 4 vCPUs (AMD EPYC).", "Together these used 2.5 vCPU-minutes."]}}